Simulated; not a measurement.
{"series": "Ions by the loss of X from Rh(O)X2, in the gas", "what_changes": "the ligand X", "about": "These values are gathered from the members' own records, and the series may have further members that aren't given here. A pair of members is compared in the methods that have both. The methods disagree on it if two put it in opposite orders, each by more than any stated margin, and it's otherwise too close to tell if one is within that margin. Signs are counted likewise. A percentage is null where the mean size is within the margin. Agreement between methods doesn't show that they're right.", "quantities": [{"quantity": "the threshold at 0 K of dissociative attachment, with the electron on what is lost, in eV", "methods_and_checks": ["A threshold is the least energy that an electron has to bring for the parts at rest, with no barrier or resonance calculated, and a negative one means that the step gives out energy. Single points in PySCF, in a triple-zeta basis with diffuse functions (quadruple zeta for CCSD(T)), on ωB97X-D3(BJ) structures, with a shared spin–orbit shift and, unless the value is vertical, zero-point energy. A member may never have been made. Each ion has the lowest form that any start reached. Other isomers weren't searched for, and may lie lower. Thresholds of attachment aren't checked against measurements."], "members": [{"member": "e⁻ + Rh(O)H2 → Rh(O)H + H⁻ (X = H)", "ωB97M-V": 1.69, "PBE0-D3(BJ)": 1.81, "r²SCAN-D4": 1.9, "B2GP-PLYP-D3(BJ)": 1.62, "CCSD(T)": 1.79}, {"member": "e⁻ + RhOF2 → RhOF + F⁻ (X = F)", "ωB97M-V": -0.17, "PBE0-D3(BJ)": 0.09, "r²SCAN-D4": 0.59, "B2GP-PLYP-D3(BJ)": 0.15, "CCSD(T)": 0.12}, {"member": "e⁻ + RhOCl2 → RhOCl + Cl⁻ (X = Cl)", "ωB97M-V": -0.94, "PBE0-D3(BJ)": -0.65, "r²SCAN-D4": -0.36, "B2GP-PLYP-D3(BJ)": -0.53, "CCSD(T)": -0.64}, {"member": "e⁻ + RhOBr2 → RhOBr + Br⁻ (X = Br)", "ωB97M-V": -1.11, "PBE0-D3(BJ)": -0.81, "r²SCAN-D4": -0.54, "B2GP-PLYP-D3(BJ)": -0.64, "CCSD(T)": -0.8}, {"member": "e⁻ + RhOI2 → RhOI + I⁻ (X = I)", "note": "ωB97M-V is 0.38 eV from CCSD(T) for this value, so the main value is unsure.", "ωB97M-V": -1.29, "PBE0-D3(BJ)": -0.96, "r²SCAN-D4": -0.71, "B2GP-PLYP-D3(BJ)": -0.75, "CCSD(T)": -0.91}, {"member": "e⁻ + RhO(OH)2 → RhO(OH) + OH⁻ (X = OH, hydroxo)", "ωB97M-V": 1.15, "PBE0-D3(BJ)": 1.41, "r²SCAN-D4": 1.73, "B2GP-PLYP-D3(BJ)": 1.39, "CCSD(T)": 1.34}], "agreement": {"margin": 0.05, "all methods": {"on_each_member's_sign": {"agree": 5, "disagree": 1}, "on_each_pair's_order": {"agree": 15, "disagree": 0}}, "PBE0-D3(BJ) against ωB97M-V": {"on_each_member's_sign": {"agree": 5, "disagree": 1}, "on_each_pair's_order": {"agree": 15, "disagree": 0}, "mean_difference": 0.26, "mean_absolute_difference_as_percent_of_the_mean_size": 24.6, "mean_absolute_difference_in_changes_between_members_as_percent_of_their_mean_size": 5.3}, "r²SCAN-D4 against ωB97M-V": {"on_each_member's_sign": {"agree": 5, "disagree": 1}, "on_each_pair's_order": {"agree": 15, "disagree": 0}, "mean_difference": 0.547, "mean_absolute_difference_as_percent_of_the_mean_size": 51.7, "mean_absolute_difference_in_changes_between_members_as_percent_of_their_mean_size": 12.4}, "B2GP-PLYP-D3(BJ) against ωB97M-V": {"on_each_member's_sign": {"agree": 5, "disagree": 1}, "on_each_pair's_order": {"agree": 15, "disagree": 0}, "mean_difference": 0.318, "mean_absolute_difference_as_percent_of_the_mean_size": 32.3, "mean_absolute_difference_in_changes_between_members_as_percent_of_their_mean_size": 17.1}, "CCSD(T) against ωB97M-V": {"on_each_member's_sign": {"agree": 5, "disagree": 1}, "on_each_pair's_order": {"agree": 15, "disagree": 0}, "mean_difference": 0.262, "mean_absolute_difference_as_percent_of_the_mean_size": 24.7, "mean_absolute_difference_in_changes_between_members_as_percent_of_their_mean_size": 7.9}}}, {"quantity": "the threshold at 0 K of dissociative ionisation, in eV", "methods_and_checks": ["A threshold is the least energy that an electron has to bring for the parts at rest, with no barrier or resonance calculated, and a negative one means that the step gives out energy. Single points in PySCF, in a triple-zeta basis with diffuse functions (quadruple zeta for CCSD(T)), on ωB97X-D3(BJ) structures, with a shared spin–orbit shift and, unless the value is vertical, zero-point energy. A member may never have been made. Each ion has the lowest form that any start reached. Other isomers weren't searched for, and may lie lower. The check that follows covers only the members that are marked as within it. On 16 measured thresholds of dissociative ionisation (of halomethanes, three hydrides and three carbonyls), ωB97M-V is off by a mean of 0.25 eV (2.1%), which passes the limit of 3% that was set beforehand, as do its trends."], "members": [{"member": "e⁻ + Rh(O)H2 → Rh(O)H⁺ + H + 2 e⁻ (X = H)", "ωB97M-V": 11.57, "PBE0-D3(BJ)": 11.46, "r²SCAN-D4": 11.61, "B2GP-PLYP-D3(BJ)": 11.59, "CCSD(T)": 11.64}, {"member": "e⁻ + RhOF2 → RhOF⁺ + F + 2 e⁻ (X = F)", "note": "In the reference determinant of B2GP-PLYP-D3(BJ), RhOF⁺ is a mixture of spins (⟨S²⟩ is 1.04, against 0.75 for a pure doublet), which makes B2GP-PLYP-D3(BJ) less sure.", "ωB97M-V": 13.48, "PBE0-D3(BJ)": 13.53, "r²SCAN-D4": 13.87, "B2GP-PLYP-D3(BJ)": 13.86, "CCSD(T)": 13.58}, {"member": "e⁻ + RhOCl2 → RhOCl⁺ + Cl + 2 e⁻ (X = Cl)", "note": "The methods disagree on the spin of RhOCl⁺: the quartet is lower in r²SCAN-D4, by up to 0.08 eV. The relaxed RhOCl⁺ is taken as the doublet in every method. In the reference determinant of CCSD(T), RhOCl⁺ is a mixture of spins (⟨S²⟩ is 1.16, against 0.75 for a pure doublet), which makes CCSD(T) and B2GP-PLYP-D3(BJ) less sure.", "ωB97M-V": 12.68, "PBE0-D3(BJ)": 12.79, "r²SCAN-D4": 12.98, "B2GP-PLYP-D3(BJ)": 13.18, "CCSD(T)": 12.83}, {"member": "e⁻ + RhOBr2 → RhOBr⁺ + Br + 2 e⁻ (X = Br)", "note": "The doublet of RhOBr⁺ lies too close to its quartet to be sure of its spin.", "ωB97M-V": 11.93, "PBE0-D3(BJ)": 12.1, "r²SCAN-D4": 12.23, "B2GP-PLYP-D3(BJ)": 12.38, "CCSD(T)": 12.22}, {"member": "e⁻ + RhOI2 → RhOI⁺ + I + 2 e⁻ (X = I)", "note": "ωB97M-V is 0.39 eV from CCSD(T) for this value, so the main value is unsure. The spin–orbit shift, which is only rough for a transition metal's ions, is 0.40 eV for this value. Its own record has more doubts.", "ωB97M-V": 10.77, "PBE0-D3(BJ)": 11.09, "r²SCAN-D4": 11.21, "B2GP-PLYP-D3(BJ)": 11.45, "CCSD(T)": 11.16}, {"member": "e⁻ + RhO(OH)2 → RhO(OH)⁺ + OH + 2 e⁻ (X = OH, hydroxo)", "note": "In the reference determinant of CCSD(T), RhO(OH)⁺ is a mixture of spins (⟨S²⟩ is 0.93, against 0.75 for a pure doublet), which makes CCSD(T) and B2GP-PLYP-D3(BJ) less sure.", "ωB97M-V": 12.26, "PBE0-D3(BJ)": 12.35, "r²SCAN-D4": 12.6, "B2GP-PLYP-D3(BJ)": 12.75, "CCSD(T)": 12.48}], "agreement": {"margin": 0.05, "all methods": {"on_each_member's_sign": {"agree": 6, "disagree": 0}, "on_each_pair's_order": {"agree": 15, "disagree": 0}}, "PBE0-D3(BJ) against ωB97M-V": {"on_each_member's_sign": {"agree": 6, "disagree": 0}, "on_each_pair's_order": {"agree": 15, "disagree": 0}, "mean_difference": 0.105, "mean_absolute_difference_as_percent_of_the_mean_size": 1.2, "mean_absolute_difference_in_changes_between_members_as_percent_of_their_mean_size": 14.7}, "r²SCAN-D4 against ωB97M-V": {"on_each_member's_sign": {"agree": 6, "disagree": 0}, "on_each_pair's_order": {"agree": 15, "disagree": 0}, "mean_difference": 0.302, "mean_absolute_difference_as_percent_of_the_mean_size": 2.5, "mean_absolute_difference_in_changes_between_members_as_percent_of_their_mean_size": 13.4}, "B2GP-PLYP-D3(BJ) against ωB97M-V": {"on_each_member's_sign": {"agree": 6, "disagree": 0}, "on_each_pair's_order": {"agree": 15, "disagree": 0}, "mean_difference": 0.42, "mean_absolute_difference_as_percent_of_the_mean_size": 3.5, "mean_absolute_difference_in_changes_between_members_as_percent_of_their_mean_size": 21.5}, "CCSD(T) against ωB97M-V": {"on_each_member's_sign": {"agree": 6, "disagree": 0}, "on_each_pair's_order": {"agree": 15, "disagree": 0}, "mean_difference": 0.203, "mean_absolute_difference_as_percent_of_the_mean_size": 1.7, "mean_absolute_difference_in_changes_between_members_as_percent_of_their_mean_size": 13.0}}}, {"quantity": "the threshold at 0 K of dissociative attachment, with the electron on what remains, in eV", "methods_and_checks": ["A threshold is the least energy that an electron has to bring for the parts at rest, with no barrier or resonance calculated, and a negative one means that the step gives out energy. Single points in PySCF, in a triple-zeta basis with diffuse functions (quadruple zeta for CCSD(T)), on ωB97X-D3(BJ) structures, with a shared spin–orbit shift and, unless the value is vertical, zero-point energy. A member may never have been made. Each ion has the lowest form that any start reached. Other isomers weren't searched for, and may lie lower. Thresholds of attachment aren't checked against measurements."], "members": [{"member": "e⁻ + Rh(O)H2 → Rh(O)H⁻ + H (X = H)", "note": "The quartet of Rh(O)H⁻ lies too close to its doublet to be sure of its spin.", "ωB97M-V": 0.7, "PBE0-D3(BJ)": 0.71, "r²SCAN-D4": 0.83, "B2GP-PLYP-D3(BJ)": 0.41, "CCSD(T)": 0.63}, {"member": "e⁻ + RhOF2 → RhOF⁻ + F (X = F)", "ωB97M-V": 0.48, "PBE0-D3(BJ)": 0.63, "r²SCAN-D4": 1.18, "B2GP-PLYP-D3(BJ)": 0.79, "CCSD(T)": 0.73}, {"member": "e⁻ + RhOCl2 → RhOCl⁻ + Cl (X = Cl)", "ωB97M-V": -0.39, "PBE0-D3(BJ)": -0.04, "r²SCAN-D4": 0.43, "B2GP-PLYP-D3(BJ)": 0.12, "CCSD(T)": -0.05}, {"member": "e⁻ + RhOBr2 → RhOBr⁻ + Br (X = Br)", "note": "ωB97M-V is 0.45 eV from CCSD(T) for this value, so the main value is unsure.", "ωB97M-V": -0.94, "PBE0-D3(BJ)": -0.47, "r²SCAN-D4": 0.01, "B2GP-PLYP-D3(BJ)": -0.25, "CCSD(T)": -0.5}, {"member": "e⁻ + RhOI2 → RhOI⁻ + I (X = I)", "note": "ωB97M-V is 0.55 eV from CCSD(T) for this value, so the main value is unsure.", "ωB97M-V": -1.45, "PBE0-D3(BJ)": -0.89, "r²SCAN-D4": -0.45, "B2GP-PLYP-D3(BJ)": -0.62, "CCSD(T)": -0.9}, {"member": "e⁻ + RhO(OH)2 → RhO(OH)⁻ + OH (X = OH, hydroxo)", "note": "ωB97M-V is 0.37 eV from CCSD(T) for this value, so the main value is unsure.", "ωB97M-V": 0.51, "PBE0-D3(BJ)": 0.77, "r²SCAN-D4": 1.27, "B2GP-PLYP-D3(BJ)": 0.9, "CCSD(T)": 0.88}], "agreement": {"margin": 0.05, "all methods": {"on_each_member's_sign": {"agree": 4, "disagree": 1, "too_close_to_tell": 1}, "on_each_pair's_order": {"agree": 12, "disagree": 2, "too_close_to_tell": 1}}, "PBE0-D3(BJ) against ωB97M-V": {"on_each_member's_sign": {"agree": 5, "disagree": 0, "too_close_to_tell": 1}, "on_each_pair's_order": {"agree": 13, "disagree": 1, "too_close_to_tell": 1}, "mean_difference": 0.3, "mean_absolute_difference_as_percent_of_the_mean_size": 40.3, "mean_absolute_difference_in_changes_between_members_as_percent_of_their_mean_size": 23.8}, "r²SCAN-D4 against ωB97M-V": {"on_each_member's_sign": {"agree": 4, "disagree": 1, "too_close_to_tell": 1}, "on_each_pair's_order": {"agree": 12, "disagree": 2, "too_close_to_tell": 1}, "mean_difference": 0.727, "mean_absolute_difference_as_percent_of_the_mean_size": 97.5, "mean_absolute_difference_in_changes_between_members_as_percent_of_their_mean_size": 32.3}, "B2GP-PLYP-D3(BJ) against ωB97M-V": {"on_each_member's_sign": {"agree": 5, "disagree": 1}, "on_each_pair's_order": {"agree": 12, "disagree": 2, "too_close_to_tell": 1}, "mean_difference": 0.407, "mean_absolute_difference_as_percent_of_the_mean_size": 67.6, "mean_absolute_difference_in_changes_between_members_as_percent_of_their_mean_size": 43.0}, "CCSD(T) against ωB97M-V": {"on_each_member's_sign": {"agree": 5, "disagree": 0, "too_close_to_tell": 1}, "on_each_pair's_order": {"agree": 12, "disagree": 2, "too_close_to_tell": 1}, "mean_difference": 0.313, "mean_absolute_difference_as_percent_of_the_mean_size": 45.2, "mean_absolute_difference_in_changes_between_members_as_percent_of_their_mean_size": 23.2}}}]}